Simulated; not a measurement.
{"formula": "GeH3SBr3", "space_group": "Pc", "property": "effective masses", "method": {"name": "r²SCAN+rVV10 without spin–orbit coupling or phonons, as the bare bands' conductivity masses, averaged over each edge's carriers at 300 K", "program": "The DFT code and BoltzTraP2 26.3.1", "known_error": "We have no test on crystals of molecules, whose masses depend strongly on the functional, and whose real carriers often hop as small polarons."}, "notes": ["A carrier's mass is the harmonic mean over directions.", "The distance to the next band is the least at one k-point, among the states within 0.1 eV of the edge.", "Coordinates of k are in the reciprocal axes of the conventional cell."], "caution": "The crystal's structure or ground state is in some doubt; see the notes after the results.", "structure": {"cell": {"a": 5.643, "b": 7.684, "c": 8.108, "beta": 90.99}, "sites": [["Ge", "2a", 0, 0.2276, 0], ["H", "2a", 0.3367, 0.3926, 0.5753], ["H", "2a", 0.5252, 0.2266, 0.7116], ["H", "2a", 0.6901, 0.3948, 0.5685], ["S", "2a", 0.5133, 0.2752, 0.5453], ["Br", "2a", 0.0212, 0.0479, 0.6617], ["Br", "2a", 0.0189, 0.4474, 0.2396], ["Br", "2a", 0.5434, 0.2304, 0.9815]], "relaxed_in": "r²SCAN+rVV10", "starting_structure": "a calculated one from the Alexandria database"}, "values": {"electron_mass_mₑ": 0.28, "electron_masses_by_direction_mₑ": {"at 4° from a": 0.11, "at 4° from the normal to the ab plane": 0.96, "along b": 1.1}, "electron_density_of_states_mass_mₑ": 0.45, "effective_density_of_conduction_states_at_300_K_per_cm3": 7.5e+18, "conduction_bottom_at": "zone-boundary point k = (0.5, 0, 0)", "distance_to_the_next_conduction_band_eV": 0.11, "hole_mass_mₑ": 0.22, "hole_masses_by_direction_mₑ": {"at 16° from a": 0.17, "at 16° from the normal to the ab plane": 0.22, "along b": 0.29}, "hole_density_of_states_mass_mₑ": 0.21, "effective_density_of_valence_states_at_300_K_per_cm3": 2.4e+18, "valence_top_at": "zone-boundary point k = (0.5, 0, 0)", "distance_to_the_next_valence_band_eV": 1.39}, "ground_state": {"method": "r²SCAN+rVV10", "program": "dft", "energy_above_hull_meV_per_atom": 18, "magnetic_order": "none"}, "notes_on_the_results": {"notes": ["The remaining notes are on the crystal's structure and ground state.", "The crystal's relaxation moved far from the starting structure.", "In our tests on crystals of molecules, so narrow a gap in r²SCAN+rVV10 was typically 25 to 40% narrower than HSE06's, which may itself be too narrow."]}, "run_times": {"this_property": ["r²SCAN+rVV10 single point with band energies, 6 runs (16 atoms, 24 k-points): from 13 s (bands at 215 k-points) to 69 s (bands at 320 k-points) on 16 vCPUs (Intel Xeon), summing to 3.0 min.", "BoltzTraP2, band interpolation and Boltzmann transport (16 atoms, 4 bands, 752 irreducible k-points): 17 s on 4 vCPUs (Intel Xeon).", "Together these used 49 vCPU-minutes."]}}